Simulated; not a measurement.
{"formula": "Fe4NiPt3", "space_group": "C2/m", "property": "magnetic ground state among collinear orders", "method": {"name": "r²SCAN", "program": "dft", "known_error": "On metals of V to Ni other than oxides and halides in our tests, it told rightly whether a magnet has a net moment or is an antiferromagnet in 82 of 96, made strong magnets' net moments 14% too large on average, and gave moments to 13 of 22 that have no magnetic order. Its competing phases and elements may have used any of our builds. Put on one zero, their energies agreed within 0.13 meV per atom in nine of ten, but about one magnetic run in fifty ended in another state."}, "notes": ["The moments are spins alone, and a site's is that within a sphere whose radius is about 0.4 of its atom's shortest bond.", "A label such as Fe1 counts that element's sites, in the structure's order.", "The values with spin–orbit coupling rest on a further run, with no atom moved and the spins started along c. All the others leave it out.", "Moments that are too large can reverse the polarisation's sign, as they do in iron.", "r²SCAN puts the magnetic metals Cr, Fe and Co too low in energy beside many of their compounds, so one that has been made can seem unstable, most of all where that element is among its competing phases.", "In our tests r²SCAN made most magnetic metals' net moments too large, a few by over half. A weak moment can be several times too large, and even a large one may not be real."], "caution": "Some of these results are doubtful; see the notes after them.", "values": {"magnetic_order": "ferromagnetic", "kind_of_order_is_decided_in_this_method": true, "net_moment_μB_per_formula_unit": 14.32, "magnetisation_T": 1.57, "site_moments_μB": {"Fe1": 3.25, "Fe2": 3.17, "Ni": 0.84, "Pt1": 0.4, "Pt2": 0.41}, "spin_polarisation_at_fermi_level_percent": -57, "with_spin_orbit": {"sizes_of_spin_moments_μB": {"Fe": 3.2, "Ni": 0.83, "Pt": 0.4}, "net_spin_moment_μB_per_formula_unit": 14.21}, "without_it_on_the_same_k_points": {"sizes_of_spin_moments_μB": {"Fe": 3.2, "Ni": 0.84, "Pt": 0.4}, "net_spin_moment_μB_per_formula_unit": 14.25}, "list_of_orders": [{"order": "parallel spins", "energy_meV_per_magnetic_atom": 0}, {"order": "spins opposed in none of the Fe2–Fe2 pairs at 2.59 Å, none of the Fe1–Fe2 pairs at 2.67 Å, all of the Fe1–Fe1 pairs at 2.79 Å and none of the Fe1–Fe2 pairs at 3.68 Å", "energy_meV_per_magnetic_atom": 55}, {"order": "spins opposed in none of the Fe2–Fe2 pairs at 2.59 Å, none of the Fe1–Fe2 pairs at 2.67 Å, none of the Fe1–Fe1 pairs at 2.79 Å and all of the Fe1–Fe2 pairs at 3.68 Å", "energy_meV_per_magnetic_atom": 76}, {"order": "spins opposed in all of the Fe2–Fe2 pairs at 2.59 Å, none of the Fe1–Fe2 pairs at 2.67 Å, none of the Fe1–Fe1 pairs at 2.79 Å and none of the Fe1–Fe2 pairs at 3.68 Å", "energy_meV_per_magnetic_atom": 118}]}, "structure": {"cell": {"a": 8.32, "b": 3.8, "c": 7.551, "beta": 117.05}, "sites": [["Fe", "4i", 0.2486, 0, 0.3643], ["Fe", "4i", 0.2491, 0, 0.8832], ["Ni", "2a", 0, 0, 0], ["Pt", "2c", 0, 0, 0.5], ["Pt", "4i", 0.4945, 0, 0.7576]], "relaxed_in": "r²SCAN", "starting_structure": "a calculated one from the Alexandria database"}, "ground_state": {"method": "r²SCAN", "program": "dft", "energy_above_hull_meV_per_atom": 8}, "notes_on_the_results": {"notes": ["By their coarse meshes of k-points, the list's energies can be several meV off.", "The polarisation is averaged over about 0.1 eV, and is negative since it favours the minority spin.", "This is the lowest state found from 26 collinear starts. The list's distances and energies, per Fe or Ni atom, are from rougher runs with fewer k-points, on the structure relaxed from parallel spins. With the two compared states relaxed and with the full k-points, the best other state of short period (spins opposed in none of the Fe2–Fe2 pairs at 2.59 Å, none of Fe1–Fe2 at 2.67 Å, none of Fe1–Fe1 at 2.79 Å and all of Fe1–Fe2 at 3.68 Å) lies 72 meV per Fe or Ni atom higher. An order that turns over less often, as with two layers up and two down, or unevenly, as with one spin in four, lies closer to parallel spins, at +55 meV per Fe or Ni atom in the rougher runs, but isn't counted as the best other state. The list leaves out further states, from +101 up."]}}